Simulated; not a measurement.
{"formula": "K2NaPaTe4", "space_group": "P2/m", "property": "effective masses", "method": {"name": "r²SCAN+rVV10 without spin–orbit coupling or phonons, as the bare bands' conductivity masses, averaged over each edge's carriers at 300 K", "program": "The DFT code and BoltzTraP2 26.3.1"}, "notes": ["A carrier's mass is the harmonic mean over directions.", "The distance to the next band is the least at one k-point, among the states within 0.1 eV of the edge.", "Values are capped at 50 mₑ. A heavier mass is only rough, and the interpolation's noise can make it far too light.", "In reality an actinide's 5f bands are much changed by spin–orbit coupling and by correlation, which are left out, so the figures for any edge that is made of them are only a rough guide.", "Coordinates of k are in the reciprocal axes of the conventional cell.", "The remaining notes are on the crystal's structure and ground state.", "Few compounds of Pa have been made, so a missing competing phase is likelier than usual.", "Without spin–orbit coupling, a narrow gap in r²SCAN+rVV10 of a compound of Sb, Te, Hg or Tl can be too wide as well as too narrow.", "With spin–orbit coupling a gap in r²SCAN+rVV10 is usually too narrow, so it needn't be nearer the real one than the gap without."], "caution": "Some of these results are doubtful; see the notes after them.", "values": {"electron_mass_mₑ": 9.8, "electron_masses_by_direction_mₑ": {"along b": 3.4, "at 4° from [101]": "over 50", "along [10−1]": "over 50"}, "electron_density_of_states_mass_mₑ": 15, "effective_density_of_conduction_states_at_300_K_per_cm3": 1.5e+21, "conduction_bottom_at": "zone-boundary point k = (0.5, 0.5, −0.5)", "distance_to_the_next_conduction_band_eV": 0.0, "hole_mass_mₑ": 2.6, "hole_masses_by_direction_mₑ": {"at 12° from [101]": 2.1, "along b": 2.4, "at 16° from [10−1]": 3.6}, "hole_density_of_states_mass_mₑ": 3.7, "effective_density_of_valence_states_at_300_K_per_cm3": 1.8e+20, "valence_top_at": "near k = (0.29, 0, −0.38)", "distance_to_the_next_valence_band_eV": 0.03}, "structure": {"cell": {"a": 7.843, "b": 4.575, "c": 8.37, "beta": 107.63}, "sites": [["K", "1a", 0, 0, 0], ["K", "1e", 0.5, 0.5, 0], ["Na", "1f", 0, 0.5, 0.5], ["Pa", "1g", 0.5, 0, 0.5], ["Te", "2m", 0.2618, 0, 0.7105], ["Te", "2n", 0.2784, 0.5, 0.2922]], "relaxed_in": "r²SCAN+rVV10", "starting_structure": "a calculated one from the Alexandria database"}, "ground_state": {"method": "r²SCAN+rVV10", "program": "dft", "energy_above_hull_meV_per_atom": 19, "magnetic_order": "none"}, "notes_on_the_results": {"notes": ["Electrons, whose edge lies at the zone-boundary point k = (0.5, 0.5, −0.5): 3.43 mₑ along b, 86 at 4° from [101] and 280 along [10−1], with a harmonic mean of 9.78. Their density-of-states mass, with all bands and valleys, is 15.2 mₑ. At the edge's own wavevector, the next band lies 0.04 eV higher. Among the states within 0.1 eV of the edge, that vertical distance falls to zero.", "HSE06 puts the conduction bottom at zone-boundary point k = (0.5, 0.5, 0), so the electrons' masses may differ from these."], "on_the_method": {"known_error": "We have no test on bands as narrow as its electrons', whose masses depend strongly on the functional, and whose real carriers often hop as small polarons."}}, "run_times": {"this_property": ["r²SCAN+rVV10 single point with band energies, 5 runs (8 atoms, 80 k-points): from 6 s (bands at 320 k-points) to 28 s (bands at 270 k-points) on 16 vCPUs, summing to 91 s.", "r²SCAN+rVV10 single point with band energies (8 atoms, 80 k-points, bands at 1 k-point): 17 s on 4 vCPUs (Intel Xeon).", "BoltzTraP2, band interpolation and Boltzmann transport (8 atoms, 9 bands, 585 irreducible k-points): 7 s on 4 vCPUs (AMD EPYC).", "Together these used 26 vCPU-minutes."]}}